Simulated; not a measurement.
{"formula": "TiF", "space_group": "R-3m", "property": "band gap", "method": {"name": "HSE06, without phonons or spin–orbit coupling", "program": "The DFT code, with its own PAW data", "known_error": "In our tests on 44 magnetic insulators of 3d metals, HSE06 missed the measured gap, mostly an edge of absorption, by 0.7 eV on average, and was usually too wide."}, "notes": ["HSE06 can hold up moments and open a false gap in a compound that is really a metal, as many with one d electron or a mixed valence are.", "The remaining notes are on the crystal's structure and ground state.", "r²SCAN+U+rVV10 can choose the wrong magnetic order, or give one to a crystal that really has none.", "A U can give moments to a compound with one d electron that really has none, as it does the metal SrVO₃, and VO₂, whose ions really pair."], "caution": "The crystal's structure or ground state is in some doubt; see the notes after the results.", "values": {"band_gap_eV": 0.77, "gap_type": null, "least_direct_gap_eV": null, "sizes_of_the_largest_moments_within_atomic_spheres_μB": {"Ti": 0.61}}, "structure": {"cell": {"a": 2.978, "c": 20.942}, "sites": [["Ti", "6c", 0, 0, 0.2207], ["F", "6c", 0, 0, 0.3878]], "relaxed_in": "r²SCAN+U+rVV10 (U = 1.4 eV on Ti)", "starting_structure": "a calculated one from the Alexandria database"}, "ground_state": {"method": "r²SCAN+U+rVV10", "program": "dft", "energy_above_hull_meV_per_atom": 289, "band_gap_eV": 0.0, "magnetic_order": "antiferromagnetic"}, "notes_on_the_results": {"notes": ["The band edges were sought over the whole zone, but the least direct gap wasn't.", "HSE06's state is the lowest that the DFT code found in a search among other orbitals, spin states and valences, in the ground state's cell and magnetic order.", "It lies 3.3 meV per atom below the state that HSE06 reaches without a search, which has no gap.", "Its orbitals appear to be complex ones, which carry currents even without spin–orbit coupling, since the DFT code gave up the symmetry between k and −k for them.", "Exact exchange can favour those in a structure that is held symmetric, whereas a distortion might favour real orbitals, with another gap.", "The search can miss a lower state, and doesn't try orders of the charges or orbitals that need a larger cell.", "The gap is from a k-mesh of 432 points, and changes by under 1% on one of 1024.", "The structure was relaxed as a metal's, since r²SCAN+U+rVV10 leaves it no gap.", "The remaining notes are on the crystal's structure and ground state.", "The lowest calculated mixture of competing phases rests on the fitted energy of Ti, with which that metal's compounds are usually off by 0.1 eV for each of its atoms, and seldom by over 0.3. Alloys and other metal-rich compounds of Ti are left out in r²SCAN+U+rVV10, and one of them might lower the mixture.", "The crystal comes out as a metal with its U, which suits insulators: a U favours moments, and an order of charges or orbitals that would open a gap can be missed."]}, "run_times": {"this_property": ["HSE06 single point (4 atoms, 432 k-points, spin-polarised): 20 s on 16 vCPUs (Intel Xeon).", "HSE06 search for a lower state of the electrons (4 atoms, 432 k-points, spin-polarised): 7.0 min on 16 vCPUs (Intel Xeon).", "HSE06 single point with a search for the band edges (4 atoms, 432 k-points, spin-polarised): 51 s on 16 vCPUs (Intel Xeon).", "HSE06 single point with a search for the band edges, on a denser k-mesh (4 atoms, 1,024 k-points, spin-polarised): 98 s on 16 vCPUs (Intel Xeon).", "Together these used 2.6 vCPU-hours."]}}